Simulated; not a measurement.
{"formula": "C3H9Cl3GaOP", "space_group": "Cc", "property": "relaxed structure and formation energy", "method": {"name": "r²SCAN+rVV10", "program": "dft", "known_error": "On molecular and organic crystals with hydrogen in our tests, none with a Hubbard U, it put 14 formation energies 0.1 eV per atom below their measured enthalpies, and made volumes 5% too small, on average. Its competing phases and elements may have used any of our builds. Put on one zero, their energies agreed within 0.13 meV per atom in nine of ten, but about one magnetic run in fifty ended in another state."}, "notes": ["The hull is built from a list of measured and predicted phases of these elements, in the same method. Most of those were relaxed by a learned potential and then loosely by DFT, which in a few left the potential's cell as it was.", "The formation energy leaves out zero-point energy, which matters with so much hydrogen.", "The cohesive energy is relative to free atoms, and not to free molecules.", "The groups are judged by their atoms' distances, and leave out bonds to metals.", "A label such as H1 counts that element's sites, in the structure's order.", "Our list of phases has no other structure of this formula, so none was compared.", "In a crystal of molecules, the gap in r²SCAN+rVV10 was typically 35 to 45% narrower than by G₀W₀ in our tests."], "structure": {"cell": {"a": 8.114, "b": 10.113, "c": 12.179, "beta": 106.47}, "sites": [["Ga", "4a", -0.0001, 0.2471, -0.0028], ["H", "4a", 0.0373, 0.1021, 0.3008], ["H", "4a", 0.0257, 0.3113, 0.6978], ["H", "4a", 0.0279, 0.1921, 0.5908], ["H", "4a", 0.0687, 0.3623, 0.5691], ["H", "4a", 0.2836, 0.1706, 0.8726], ["H", "4a", 0.2808, 0.0441, 0.7698], ["H", "4a", 0.3348, 0.4423, 0.8192], ["H", "4a", 0.383, 0.4851, 0.6905], ["H", "4a", 0.4779, 0.1207, 0.844], ["C", "4a", 0.087, 0.2829, 0.6321], ["C", "4a", 0.3405, 0.1368, 0.8064], ["C", "4a", 0.401, 0.4104, 0.7574], ["P", "4a", 0.3112, 0.2576, 0.6962], ["O", "4a", 0.3982, 0.2042, 0.6082], ["Cl", "4a", 0.1388, 0.0629, 0.043], ["Cl", "4a", 0.1758, 0.4062, 0.9868], ["Cl", "4a", 0.3019, 0.2686, 0.3348]], "relaxed_in": "r²SCAN+rVV10", "before_relaxation": {"source": "a measured one from the Crystallography Open Database", "space_group": "Cc", "cell": {"a": 8.144, "b": 10.216, "c": 12.418, "beta": 105.58}, "sites": [["Ga", "4a", 0, 0.2493, 0], ["H", "4a", 0.0083, 0.1072, 0.3043], ["H", "4a", 0.0359, 0.3125, 0.6886], ["H", "4a", 0.0381, 0.1909, 0.6078], ["H", "4a", 0.073, 0.3357, 0.5699], ["H", "4a", 0.2831, 0.161, 0.8569], ["H", "4a", 0.2896, 0.0512, 0.7662], ["H", "4a", 0.3201, 0.4386, 0.8035], ["H", "4a", 0.3928, 0.4696, 0.6986], ["H", "4a", 0.4613, 0.122, 0.8345], ["C", "4a", 0.0898, 0.2759, 0.6336], ["C", "4a", 0.3391, 0.1339, 0.7999], ["C", "4a", 0.3918, 0.4059, 0.7574], ["P", "4a", 0.3093, 0.2552, 0.6957], ["O", "4a", 0.3991, 0.2085, 0.6102], ["Cl", "4a", 0.1388, 0.0674, 0.0405], ["Cl", "4a", 0.1718, 0.4079, 0.9922], ["Cl", "4a", 0.306, 0.2648, 0.3431]]}}, "values": {"formation_energy_eV_per_atom": -0.7, "energy_above_hull_meV_per_atom": 0, "cohesive_energy_eV_per_atom": 3.9, "band_gap_eV": 5.58, "gap_is_direct": false, "least_direct_gap_eV": 5.69, "density_g_per_cm3": 1.86, "volume_Å3_per_atom": 13.31, "magnetic_order": "none", "covalent_groups_of_non_metals_per_formula_unit": {"C3H9OP": 1}, "dimensions_of_bonding": 0, "is_polar": true, "nearest_neighbours_Å": {"H–C": 1.09, "P–O": 1.54, "Ga–O": 1.84, "Ga–Cl": 2.17}, "neighbours": {"Ga": "1 O at 1.84 Å and 3 Cl (2 at 2.17 and 1 at 2.18 Å) [GaOCl₃ tetrahedron]", "H1, H2, H3, H4, H5, H6, H7, H8 and H9": "1 C at 1.09 Å", "C1, C2 and C3": "3 H at 1.09 Å and 1 P at 1.78 Å", "P": "1 O at 1.54 Å and 3 C at 1.78 Å", "O": "1 P at 1.54 Å and 1 Ga at 1.84 Å (P–O–Ga 144°)", "Cl1, Cl2 and Cl3": "1 Ga at 2.17 to 2.18 Å"}, "lowest_mixture_of_other_formulas": [{"formula": "C4H12PCl", "space_group": "P6_3mc", "share_of_atoms": 0.75, "formation_energy_eV_per_atom": -0.318, "structure_is_by_analogy": true}, {"formula": "GaCl3", "space_group": "P2_1/c", "share_of_atoms": 0.167, "formation_energy_eV_per_atom": -1.366, "structure_is_by_analogy": true}, {"formula": "GaPO4", "space_group": "P3_121", "share_of_atoms": 0.083, "formation_energy_eV_per_atom": -2.347, "structure_is_from": "the Materials Project"}], "energy_above_that_mixture_meV_per_atom": -39}, "measured": ["Measured at an unlisted temperature: a = 8.144 Å, b = 10.216 Å, c = 12.418 Å and β = 105.58° (Polyhedron 26, 4147, 2007; COD 1528411). The relaxed volume is 3.7% smaller. In the measured cell, the relaxed fractional coordinates put every atom but H within 0.10 Å of its measured place, and every H within 0.28 Å. A measured place of H is often rough, above all where it was found with X-rays, which hardly see H and put it too near the atom that it is bonded to.", "Measured: volume 13.82 Å³/atom (diffraction)."], "notes_on_the_results": {"notes": ["DFT reaches this structure both by itself and after a learned potential has taken the relaxation's first steps. No distortion of lower symmetry was looked for, except any that an order of spins or orbitals brings, so the crystal may be unstable against one.", "Through its 1 O and 3 Cl, Ga shares a corner with 1 P. Through its 3 C and 1 O, P shares a corner with 1 Ga.", "The strongest bonds, judged by their lengths, form separate GaH₉C₃POCl₃ groups, and the shortest contact between those is H–H at 2.58 Å. Between atoms other than H it is O–Cl at 3.38 Å.", "The formation energy is relative to α-Ga, H₂ molecules, graphite, black P (measured enthalpies usually start from red P or else from white P, which lies higher), O₂ molecules and Cl₂ molecules.", "The GaCl₃ in the mixture lies 5 meV per atom below a measured form, which is in space group C2/m (COD 8103997).", "The relaxed crystal is itself among the listed phases, and the Materials Project or the COD lists a sample in its space group.", "No moments survive from a start with parallel spins.", "The band gap is indirect, from the zone-boundary point k = (0, 1, 0) to Γ. The least direct gap lies at Γ. Here k is in the reciprocal axes of the conventional cell."]}, "run_times": {"relaxation_and_ground_state": ["The learned potential PET-MAD, first guess at the structure, which DFT may not use (36 atoms): 24 s on 4 vCPUs (AMD EPYC).", "r²SCAN+rVV10 single point, 2 runs (36 atoms, 24 k-points, spin-polarised): 12 to 15 s each on 16 vCPUs (AMD EPYC).", "r²SCAN+rVV10 relaxation, 4 runs (36 atoms): from 12 s (12 k-points, 5 steps) to 23 s (24 k-points, 10 steps) on 16 vCPUs (AMD EPYC), summing to 67 s.", "r²SCAN+rVV10 single point with band energies, 2 runs (36 atoms, 24 k-points): 9 s (bands at 10 k-points) and 20 s (bands at 52 k-points) on 16 vCPUs (AMD EPYC).", "Together these used 34 vCPU-minutes."]}}